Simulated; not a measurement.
{"formula": "VOCl", "space_group": "Pmmn", "property": "the band gap in LAK, TASK, mTASK or HLE17, semilocal stand-ins for a hybrid", "method": {"name": "a meta-GGA made for gaps, starting from the crystal as relaxed in r²SCAN+U+rVV10 (U = 1 eV on V)", "program": "VASP 6.6.1", "settings": {"functional": "HLE17"}, "run_in": "HLE17", "in_general": "Each meta-GGA is self-consistent on the ground state's structure and magnetic order, without spin–orbit coupling. In our tests against measured gaps, mean errors for s–p semiconductors and wide-gap insulators were: TASK +0.1 and −0.5 eV, mTASK +0.4 and +0.5, LAK −0.2 and −2.4, HLE17 −0.3 and −1.7, and r²SCAN −0.6 and −2.5. All were low for oxides with empty d shells, and TASK averaged −0.7 in oxides and fluorides. VASP gives the levels, and our own scripts find the band edges. Any check in GPAW calls Libxc through a wrapper of our own for LAK and HLE17, and makes some of its PAW files afresh.", "caveats": ["HLE17's authors scaled its exchange and correlation empirically, partly to match semiconductors' measured band gaps, and this crystal may have been among those used."]}, "values": {"band_gap_in_HLE17_in_eV": 1.4, "excess_of_the_least_direct_gap_over_the_band_gap_in_HLE17_in_eV": 0.02}, "structure": {"origin_choice": 2, "cell": {"a": 3.31, "b": 3.753, "c": 7.917}, "sites": [["V", "2a", 0.25, 0.25, 0.1166], ["O", "2b", 0.25, 0.75, 0.0457], ["Cl", "2b", 0.25, 0.75, 0.6687]], "relaxed_in": "r²SCAN+U+rVV10 (U = 1 eV on V)", "starting_structure": "a measured one from the Crystallography Open Database"}, "notes_on_the_results": {"notes": ["Band gap in HLE17, by VASP, on the structure and in the magnetic order that r²SCAN+U+rVV10 gave: 1.40 eV, indirect. The least direct gap is 1.43 eV. That is in the zone of the magnetic cell, which is twice as large as the crystal's primitive cell and folds its bands. It has no U, but was started by a run in r²SCAN with one, in the ground state's filling of the d orbitals, and kept that filling.", "Band gap in r²SCAN+U+rVV10 itself, by our DFT code in the ground state: 1.56 eV, indirect.", "Moments within atomic spheres in HLE17: V 1.61 μB (r²SCAN+U+rVV10 has 1.51)."]}, "run_times": {"this_calculation": ["VASP, HLE17 ground state and band-edge search, including its r²SCAN+U start (12 atoms, 63 k-points, spin-polarised): 20 min on 16 vCPUs (AMD EPYC)."]}}